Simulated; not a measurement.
{"material": "amorphous Y₀.₈Ta₀.₂O₁.₀₃N₀.₄₄ on 4H-SiC", "family": "amorphous insulators on GaN and silicon carbide", "design": {"channel": "4H-SiC", "host": "Y", "guest": "Ta", "share": 0.2, "nitrogen": 0.3}, "what": "one periodic stack of amorphous Y₀.₈Ta₀.₂O₁.₀₃N₀.₄₄ and 4H-SiC(0001), with two interfaces", "formula": "Ta8Y31C120H24N21O47Si120", "method": "Quenched from the melt with the learned potential PET-MAD, and partly relaxed in r²SCAN with the channel's inner planes held. The barriers use this stack's line-up, HSE06 edges for the channel, and dielectric-dependent PBE0 edges for the vibrating glass. The channel is two mirrored halves, whose backs are capped with hydrogen and face each other across a gap.", "check_against_measurements": {"summary": "Barriers for holes were compared with 18 photoemission values from three groups, mostly of simple oxides on GaN. A change of insulator within one group's values was 0.63 eV off, against 1.03 eV for predicting no change, but among the metal oxides alone it was hardly better than predicting no change. Barriers for electrons failed the same check (1.6 eV off, no better than no change), and oxynitrides, the interface's own dipole and the other properties are unchecked.", "properties": {"barrier for holes": {"bar": "missed, with an error in a change of 0.63 eV, where 0.5 was allowed and predicting no change gives 1.03", "least_change_taken_as_resolved": "0.65 eV"}}, "failed": {"barrier for electrons": "an error in a change of 1.63 eV, against a bar of 0.50 and 1.60 for predicting no change"}}, "known_limit": "Against 12 measured cases on GaN and SiC, ten of this method's conduction edges were within about 0.8 eV, as often high as low. MgO's was about 3 eV too low, and that of an oxide of Al and Ti 1.5 eV too high. So a change in the barrier for electrons between insulators was no better than predicting none.", "caveats": ["By our own rule, a cell is partly crystallised if its cations' strongest Bragg peak is over half a perfect crystal's. Glassy ones have 0.15 to 0.4 of it, and some lie between.", "The hybrid's gaps of these glasses can miss those of real films by about 2 eV either way. Silica's is 9.9 eV against a measured 8.9 (Afanas'ev and Stesmans, 2000), and MgO's barriers on GaN are 2.3 eV for holes and 0.1 for electrons, against a measured 1.2 and 2.8 (Supardan and colleagues, 2019)."], "quench_ps": 13.8, "partly_crystallised": false, "strongest_bragg_peak_of_the_cations": 0.255, "barriers_ev": {"electrons": -0.582, "holes": 1.681}, "r2scan_gap_at_one_k_point_ev": 1.586, "largest_force_left_ev_angstrom": 0.319, "structure_from_learned_potential": {"lattice_angstrom": [[9.228, 5.328, 0.0], [-9.228, 5.328, 0.0], [0.0, 0.0, 45.933]], "sites_fractional": [["Si", 0.0005, 0.5033, 0.5962], ["Si", 0.166, 0.8361, 0.5965], ["Si", 0.9997, 0.0058, 0.5967], ["Si", 0.1576, 0.3311, 0.5954], ["Si", 0.3283, 0.6648, 0.5971], ["Si", 0.3299, 0.1704, 0.596], ["Si", 0.4985, 0.5077, 0.5983], ["Si", 0.6642, 0.8329, 0.5893], ["Si", 0.4948, 0.0075, 0.6006], ["Si", 0.6593, 0.3369, 0.5976], ["Si", 0.8329, 0.6664, 0.5995], ["Si", 0.8281, 0.1705, 0.5968], ["C", 0.1664, 0.67, 0.5824], ["C", 0.3321, 0.0029, 0.583], ["C", 0.163, 0.1681, 0.5821], ["C", 0.3277, 0.4992, 0.5831], ["C", 0.4974, 0.8371, 0.5849], ["C", 0.4969, 0.3389, 0.5831], ["C", 0.6681, 0.6685, 0.5825], ["C", 0.831, 0.0033, 0.5832], ["C", 0.6613, 0.1692, 0.5842], ["C", 0.83, 0.5005, 0.5836], ["C", 0.9974, 0.8361, 0.584], ["C", 0.9941, 0.333, 0.582], ["Si", 0.1664, 0.667, 0.5418], ["Si", 0.3337, 0.0007, 0.5422], ["Si", 0.1665, 0.1668, 0.5415], ["Si", 0.332, 0.4992, 0.5421], ["Si", 0.4987, 0.8344, 0.5419], ["Si", 0.4997, 0.3344, 0.5422], ["Si", 0.6673, 0.6661, 0.5414], ["Si", 0.8336, 0.0009, 0.5412], ["Si", 0.6653, 0.1676, 0.5426], ["Si", 0.8325, 0.5, 0.5425], ["Si", 0.9996, 0.8335, 0.5425], ["Si", 0.9988, 0.3335, 0.5415], ["C", 0.1667, 0.5, 0.5282], ["C", 0.3333, 0.8333, 0.5282], ["C", 0.1667, 1.0, 0.5282], ["C", 0.3333, 0.3333, 0.5282], ["C", 0.5, 0.6667, 0.5282], ["C", 0.5, 0.1667, 0.5282], ["C", 0.6667, 0.5, 0.5282], ["C", 0.8333, 0.8333, 0.5282], ["C", 0.6667, 1.0, 0.5282], ["C", 0.8333, 0.3333, 0.5282], ["C", 0.0, 0.6667, 0.5282], ["C", 0.0, 0.1667, 0.5282], ["Si", 0.1667, 0.5, 0.487], ["Si", 0.3333, 0.8333, 0.487], ["Si", 0.1667, 1.0, 0.487], ["Si", 0.3333, 0.3333, 0.487], ["Si", 0.5, 0.6667, 0.487], ["Si", 0.5, 0.1667, 0.487], ["Si", 0.6667, 0.5, 0.487], ["Si", 0.8333, 0.8333, 0.487], ["Si", 0.6667, 1.0, 0.487], ["Si", 0.8333, 0.3333, 0.487], ["Si", 0.0, 0.6667, 0.487], ["Si", 0.0, 0.1667, 0.487], ["C", 0.1667, 0.6667, 0.4733], ["C", 0.3333, 0.0, 0.4733], ["C", 0.1667, 0.1667, 0.4733], ["C", 0.3333, 0.5, 0.4733], ["C", 0.5, 0.8333, 0.4733], ["C", 0.5, 0.3333, 0.4733], ["C", 0.6667, 0.6667, 0.4733], ["C", 0.8333, 0.0, 0.4733], ["C", 0.6667, 0.1667, 0.4733], ["C", 0.8333, 0.5, 0.4733], ["C", 0.0, 0.8333, 0.4733], ["C", 0.0, 0.3333, 0.4733], ["Si", 0.1667, 0.6667, 0.4322], ["Si", 0.3333, 0.0, 0.4322], ["Si", 0.1667, 0.1667, 0.4322], ["Si", 0.3333, 0.5, 0.4322], ["Si", 0.5, 0.8333, 0.4322], ["Si", 0.5, 0.3333, 0.4322], ["Si", 0.6667, 0.6667, 0.4322], ["Si", 0.8333, 0.0, 0.4322], ["Si", 0.6667, 0.1667, 0.4322], ["Si", 0.8333, 0.5, 0.4322], ["Si", 0.0, 0.8333, 0.4322], ["Si", 0.0, 0.3333, 0.4322], ["C", 1.0, 0.5, 0.4186], ["C", 0.1667, 0.8333, 0.4186], ["C", 0.0, 0.0, 0.4186], ["C", 0.1667, 0.3333, 0.4186], ["C", 0.3333, 0.6667, 0.4186], ["C", 0.3333, 0.1667, 0.4186], ["C", 0.5, 0.5, 0.4186], ["C", 0.6667, 0.8333, 0.4186], ["C", 0.5, 1.0, 0.4186], ["C", 0.6667, 0.3333, 0.4186], ["C", 0.8333, 0.6667, 0.4186], ["C", 0.8333, 0.1667, 0.4186], ["Si", 1.0, 0.5, 0.3773], ["Si", 0.1667, 0.8333, 0.3773], ["Si", 0.0, 0.0, 0.3773], ["Si", 0.1667, 0.3333, 0.3773], ["Si", 0.3333, 0.6667, 0.3773], ["Si", 0.3333, 0.1667, 0.3773], ["Si", 0.5, 0.5, 0.3773], ["Si", 0.6667, 0.8333, 0.3773], ["Si", 0.5, 1.0, 0.3773], ["Si", 0.6667, 0.3333, 0.3773], ["Si", 0.8333, 0.6667, 0.3773], ["Si", 0.8333, 0.1667, 0.3773], ["C", 0.1667, 0.6667, 0.3636], ["C", 0.3333, 0.0, 0.3636], ["C", 0.1667, 0.1667, 0.3636], ["C", 0.3333, 0.5, 0.3636], ["C", 0.5, 0.8333, 0.3636], ["C", 0.5, 0.3333, 0.3636], ["C", 0.6667, 0.6667, 0.3636], ["C", 0.8333, 0.0, 0.3636], ["C", 0.6667, 0.1667, 0.3636], ["C", 0.8333, 0.5, 0.3636], ["C", 0.0, 0.8333, 0.3636], ["C", 0.0, 0.3333, 0.3636], ["H", 0.1667, 0.6667, 0.3403], ["H", 0.3333, 0.0, 0.3403], ["H", 0.1667, 0.1667, 0.3403], ["H", 0.3333, 0.5, 0.3403], ["H", 0.5, 0.8333, 0.3403], ["H", 0.5, 0.3333, 0.3403], ["H", 0.6667, 0.6667, 0.3403], ["H", 0.8333, 0.0, 0.3403], ["H", 0.6667, 0.1667, 0.3403], ["H", 0.8333, 0.5, 0.3403], ["H", 0.0, 0.8333, 0.3403], ["H", 0.0, 0.3333, 0.3403], ["Si", 0.998, 0.4974, 0.0023], ["Si", 0.1627, 0.8267, 0.0008], ["Si", 0.9993, 0.9981, 0.999], ["Si", 0.1686, 0.3355, 0.9983], ["Si", 0.3325, 0.6637, 0.0028], ["Si", 0.3269, 0.162, 0.9951], ["Si", 0.4989, 0.5019, 0.9989], ["Si", 0.6711, 0.8329, 0.0006], ["Si", 0.4991, 0.0005, 0.9991], ["Si", 0.6638, 0.3337, 0.9971], ["Si", 0.833, 0.6682, 0.0018], ["Si", 0.8378, 0.1665, 0.9997], ["C", 0.1654, 0.6641, 0.0152], ["C", 0.3316, 0.9987, 0.012], ["C", 0.1654, 0.1653, 0.0119], ["C", 0.3336, 0.4983, 0.0144], ["C", 0.5026, 0.835, 0.0131], ["C", 0.4957, 0.3303, 0.0112], ["C", 0.6657, 0.6658, 0.0142], ["C", 0.835, 0.9992, 0.0136], ["C", 0.6672, 0.1673, 0.012], ["C", 0.8299, 0.4987, 0.0136], ["C", 0.0001, 0.8339, 0.0141], ["C", 0.0011, 0.3323, 0.014], ["Si", 0.1663, 0.6662, 0.0556], ["Si", 0.3333, 0.0008, 0.054], ["Si", 0.167, 0.1666, 0.0537], ["Si", 0.3332, 0.4988, 0.055], ["Si", 0.501, 0.8343, 0.0548], ["Si", 0.4986, 0.3321, 0.0534], ["Si", 0.6661, 0.6662, 0.0551], ["Si", 0.8341, 0.0002, 0.0548], ["Si", 0.6666, 0.1671, 0.054], ["Si", 0.8318, 0.4991, 0.0548], ["Si", 0.0002, 0.8341, 0.0551], ["Si", 0.0005, 0.3328, 0.0549], ["C", 0.1667, 0.5, 0.0684], ["C", 0.3333, 0.8333, 0.0684], ["C", 0.1667, 1.0, 0.0684], ["C", 0.3333, 0.3333, 0.0684], ["C", 0.5, 0.6667, 0.0684], ["C", 0.5, 0.1667, 0.0684], ["C", 0.6667, 0.5, 0.0684], ["C", 0.8333, 0.8333, 0.0684], ["C", 0.6667, 1.0, 0.0684], ["C", 0.8333, 0.3333, 0.0684], ["C", 0.0, 0.6667, 0.0684], ["C", 0.0, 0.1667, 0.0684], ["Si", 0.1667, 0.5, 0.1096], ["Si", 0.3333, 0.8333, 0.1096], ["Si", 0.1667, 1.0, 0.1096], ["Si", 0.3333, 0.3333, 0.1096], ["Si", 0.5, 0.6667, 0.1096], ["Si", 0.5, 0.1667, 0.1096], ["Si", 0.6667, 0.5, 0.1096], ["Si", 0.8333, 0.8333, 0.1096], ["Si", 0.6667, 1.0, 0.1096], ["Si", 0.8333, 0.3333, 0.1096], ["Si", 0.0, 0.6667, 0.1096], ["Si", 0.0, 0.1667, 0.1096], ["C", 0.1667, 0.6667, 0.1234], ["C", 0.3333, 0.0, 0.1234], ["C", 0.1667, 0.1667, 0.1234], ["C", 0.3333, 0.5, 0.1234], ["C", 0.5, 0.8333, 0.1234], ["C", 0.5, 0.3333, 0.1234], ["C", 0.6667, 0.6667, 0.1234], ["C", 0.8333, 0.0, 0.1234], ["C", 0.6667, 0.1667, 0.1234], ["C", 0.8333, 0.5, 0.1234], ["C", 0.0, 0.8333, 0.1234], ["C", 0.0, 0.3333, 0.1234], ["Si", 0.1667, 0.6667, 0.1645], ["Si", 0.3333, 0.0, 0.1645], ["Si", 0.1667, 0.1667, 0.1645], ["Si", 0.3333, 0.5, 0.1645], ["Si", 0.5, 0.8333, 0.1645], ["Si", 0.5, 0.3333, 0.1645], ["Si", 0.6667, 0.6667, 0.1645], ["Si", 0.8333, 0.0, 0.1645], ["Si", 0.6667, 0.1667, 0.1645], ["Si", 0.8333, 0.5, 0.1645], ["Si", 0.0, 0.8333, 0.1645], ["Si", 0.0, 0.3333, 0.1645], ["C", 1.0, 0.5, 0.178], ["C", 0.1667, 0.8333, 0.178], ["C", 0.0, 0.0, 0.178], ["C", 0.1667, 0.3333, 0.178], ["C", 0.3333, 0.6667, 0.178], ["C", 0.3333, 0.1667, 0.178], ["C", 0.5, 0.5, 0.178], ["C", 0.6667, 0.8333, 0.178], ["C", 0.5, 1.0, 0.178], ["C", 0.6667, 0.3333, 0.178], ["C", 0.8333, 0.6667, 0.178], ["C", 0.8333, 0.1667, 0.178], ["Si", 1.0, 0.5, 0.2193], ["Si", 0.1667, 0.8333, 0.2193], ["Si", 0.0, 0.0, 0.2193], ["Si", 0.1667, 0.3333, 0.2193], ["Si", 0.3333, 0.6667, 0.2193], ["Si", 0.3333, 0.1667, 0.2193], ["Si", 0.5, 0.5, 0.2193], ["Si", 0.6667, 0.8333, 0.2193], ["Si", 0.5, 1.0, 0.2193], ["Si", 0.6667, 0.3333, 0.2193], ["Si", 0.8333, 0.6667, 0.2193], ["Si", 0.8333, 0.1667, 0.2193], ["C", 0.1667, 0.6667, 0.233], ["C", 0.3333, 0.0, 0.233], ["C", 0.1667, 0.1667, 0.233], ["C", 0.3333, 0.5, 0.233], ["C", 0.5, 0.8333, 0.233], ["C", 0.5, 0.3333, 0.233], ["C", 0.6667, 0.6667, 0.233], ["C", 0.8333, 0.0, 0.233], ["C", 0.6667, 0.1667, 0.233], ["C", 0.8333, 0.5, 0.233], ["C", 0.0, 0.8333, 0.233], ["C", 0.0, 0.3333, 0.233], ["H", 0.1667, 0.6667, 0.2563], ["H", 0.3333, 0.0, 0.2563], ["H", 0.1667, 0.1667, 0.2563], ["H", 0.3333, 0.5, 0.2563], ["H", 0.5, 0.8333, 0.2563], ["H", 0.5, 0.3333, 0.2563], ["H", 0.6667, 0.6667, 0.2563], ["H", 0.8333, 0.0, 0.2563], ["H", 0.6667, 0.1667, 0.2563], ["H", 0.8333, 0.5, 0.2563], ["H", 0.0, 0.8333, 0.2563], ["H", 0.0, 0.3333, 0.2563], ["N", 0.3027, 0.263, 0.8946], ["Y", 0.8438, 0.4127, 0.6613], ["N", 0.8756, 0.3743, 0.9049], ["Y", 0.3541, 0.1403, 0.8587], ["O", 0.06, 0.7067, 0.6871], ["N", 0.2445, 0.5392, 0.7572], ["O", 0.0585, 0.5905, 0.86], ["Y", 0.002, 0.8526, 0.6582], ["N", 0.4878, 0.0199, 0.638], ["Y", 0.2447, 0.936, 0.9315], ["N", 0.8325, 0.6613, 0.6363], ["O", 0.0486, 0.0408, 0.7382], ["O", 0.0105, 0.5031, 0.6309], ["O", 0.4473, 0.6259, 0.8601], ["Y", 0.2865, 0.7817, 0.6658], ["N", 0.1641, 0.3335, 0.8393], ["N", 0.4637, 0.2395, 0.7431], ["O", 0.1466, 0.8047, 0.9656], ["Y", 0.9643, 0.0892, 0.8315], ["Y", 0.3137, 0.4636, 0.659], ["O", 0.5044, 0.5172, 0.9635], ["O", 0.9108, 0.1693, 0.8707], ["N", 0.6398, 0.9606, 0.8283], ["Ta", 0.9255, 0.6561, 0.7177], ["O", 0.2952, 0.0307, 0.6874], ["O", 0.8774, 0.8733, 0.8042], ["Ta", 0.9897, 0.3848, 0.8728], ["O", 0.1352, 0.3163, 0.6312], ["O", 0.019, 0.5701, 0.7422], ["Y", 0.8338, 0.8154, 0.9334], ["O", 0.1664, 0.8369, 0.6319], ["N", 0.4098, 0.8245, 0.7696], ["O", 0.8942, 0.75, 0.7517], ["O", 0.553, 0.2011, 0.887], ["O", 0.2083, 0.8777, 0.7442], ["O", 0.8526, 0.9997, 0.6821], ["Y", 0.0964, 0.4271, 0.7153], ["Y", 0.4462, 0.9965, 0.7284], ["Ta", 0.6606, 0.3143, 0.7357], ["N", 0.1566, 0.2737, 0.6904], ["O", 0.3009, 0.7651, 0.9158], ["Y", 0.4804, 0.3338, 0.7913], ["O", 0.0335, 0.8617, 0.9044], ["Ta", 0.1897, 0.7132, 0.7648], ["O", 0.4984, 0.9966, 0.9618], ["O", 0.4752, 0.375, 0.8444], ["N", 0.1847, 0.4628, 0.8919], ["Y", 0.0934, 0.9658, 0.7787], ["Y", 0.6398, 0.7381, 0.8287], ["O", 0.3027, 0.8983, 0.8561], ["Y", 0.823, 0.8993, 0.7262], ["Y", 0.8504, 0.6332, 0.7932], ["O", 0.9979, 0.0239, 0.6321], ["Y", 0.173, 0.3641, 0.7921], ["O", 0.8414, 0.7565, 0.6954], ["O", 0.4461, 0.3401, 0.6798], ["N", 0.5158, 0.5863, 0.7917], ["O", 0.4941, 0.1494, 0.8138], ["Y", 0.6619, 0.0415, 0.6707], ["O", 0.6484, 0.9729, 0.9083], ["N", 0.911, 0.2812, 0.6851], ["Ta", 0.9949, 0.1867, 0.6647], ["O", 0.5901, 0.7278, 0.7314], ["Y", 0.4871, 0.3576, 0.9342], ["O", 0.2416, 0.2108, 0.7833], ["Y", 0.13, 0.1776, 0.9335], ["O", 0.8465, 0.1619, 0.9643], ["N", 0.1735, 0.3475, 0.9612], ["O", 0.3325, 0.664, 0.9674], ["Y", 0.5021, 0.8183, 0.9401], ["O", 0.9955, 0.4995, 0.9667], ["Ta", 0.4544, 0.6682, 0.7612], ["N", 0.5128, 0.542, 0.6336], ["O", 0.6813, 0.831, 0.9643], ["O", 0.2458, 0.5802, 0.6881], ["O", 0.8264, 0.1653, 0.6324], ["N", 0.6669, 0.3394, 0.9591], ["Y", 0.2603, 0.179, 0.7167], ["N", 0.1072, 0.7447, 0.7988], ["Y", 0.7037, 0.1747, 0.936], ["Y", 0.0428, 0.7973, 0.8553], ["O", 0.3271, 0.6623, 0.6323], ["O", 0.8062, 0.3246, 0.8437], ["O", 0.7994, 0.6422, 0.8408], ["O", 0.645, 0.3337, 0.6341], ["O", 0.6711, 0.1465, 0.7503], ["Y", 0.6525, 0.5628, 0.6685], ["N", 0.7686, 0.4797, 0.7056], ["N", 0.3114, 0.1496, 0.9567], ["O", 0.3295, 0.1744, 0.631], ["O", 0.9449, 0.2145, 0.7941], ["N", 0.7202, 0.4067, 0.7754], ["Y", 0.1635, 0.5192, 0.9388], ["O", 0.4778, 0.8805, 0.6951], ["N", 0.5997, 0.1898, 0.6921], ["O", 0.9891, 0.9862, 0.9622], ["Ta", 0.4571, 0.1726, 0.663], ["Y", 0.6931, 0.4349, 0.8675], ["Y", 0.2897, 0.6954, 0.8727], ["O", 0.8373, 0.6807, 0.9657], ["Y", 0.7446, 0.2213, 0.7974], ["O", 0.7028, 0.5554, 0.908], ["Y", 0.6771, 0.0948, 0.8684], ["Y", 0.8498, 0.5233, 0.9377], ["O", 0.1266, 0.0159, 0.8384], ["Y", 0.4242, 0.9252, 0.8143], ["Ta", 0.3125, 0.4098, 0.8674]]}, "structure_after_r2scan": {"lattice_angstrom": [[9.228, 5.328, 0.0], [-9.228, 5.328, 0.0], [0.0, 0.0, 45.933]], "sites_fractional": [["Si", 0.0023, 0.502, 0.5969], ["Si", 0.1683, 0.8347, 0.5969], ["Si", 0.0029, 0.0036, 0.5964], ["Si", 0.1609, 0.3296, 0.5956], ["Si", 0.33, 0.6628, 0.597], ["Si", 0.3335, 0.1678, 0.5967], ["Si", 0.5016, 0.5061, 0.5983], ["Si", 0.6661, 0.8312, 0.5894], ["Si", 0.4984, 0.0035, 0.5997], ["Si", 0.6629, 0.3359, 0.5977], ["Si", 0.8355, 0.6667, 0.5988], ["Si", 0.8318, 0.1695, 0.597], ["C", 0.1677, 0.6683, 0.5828], ["C", 0.3345, 0.0011, 0.5832], ["C", 0.167, 0.1673, 0.5825], ["C", 0.3306, 0.4979, 0.5833], ["C", 0.4989, 0.8345, 0.5844], ["C", 0.4995, 0.3368, 0.5835], ["C", 0.6694, 0.6671, 0.5824], ["C", 0.8331, 0.002, 0.5834], ["C", 0.6648, 0.1682, 0.5844], ["C", 0.8324, 0.4995, 0.5838], ["C", 0.0005, 0.8352, 0.5837], ["C", 0.9973, 0.3325, 0.5825], ["Si", 0.1665, 0.6665, 0.542], ["Si", 0.334, 0.0005, 0.5423], ["Si", 0.1674, 0.1666, 0.5417], ["Si", 0.3323, 0.4988, 0.5422], ["Si", 0.499, 0.8337, 0.5417], ["Si", 0.4999, 0.334, 0.5424], ["Si", 0.6674, 0.6659, 0.5413], ["Si", 0.8338, 0.0006, 0.5412], ["Si", 0.666, 0.1675, 0.5426], ["Si", 0.833, 0.4997, 0.5425], ["Si", 0.0004, 0.8334, 0.5424], ["Si", 0.9992, 0.3335, 0.5418], ["C", 0.1667, 0.5, 0.5282], ["C", 0.3333, 0.8333, 0.5282], ["C", 0.1667, 1.0, 0.5282], ["C", 0.3333, 0.3333, 0.5282], ["C", 0.5, 0.6667, 0.5282], ["C", 0.5, 0.1667, 0.5282], ["C", 0.6667, 0.5, 0.5282], ["C", 0.8333, 0.8333, 0.5282], ["C", 0.6667, 1.0, 0.5282], ["C", 0.8333, 0.3333, 0.5282], ["C", 0.0, 0.6667, 0.5282], ["C", 0.0, 0.1667, 0.5282], ["Si", 0.1667, 0.5, 0.487], ["Si", 0.3333, 0.8333, 0.487], ["Si", 0.1667, 1.0, 0.487], ["Si", 0.3333, 0.3333, 0.487], ["Si", 0.5, 0.6667, 0.487], ["Si", 0.5, 0.1667, 0.487], ["Si", 0.6667, 0.5, 0.487], ["Si", 0.8333, 0.8333, 0.487], ["Si", 0.6667, 1.0, 0.487], ["Si", 0.8333, 0.3333, 0.487], ["Si", 0.0, 0.6667, 0.487], ["Si", 0.0, 0.1667, 0.487], ["C", 0.1667, 0.6667, 0.4733], ["C", 0.3333, 0.0, 0.4733], ["C", 0.1667, 0.1667, 0.4733], ["C", 0.3333, 0.5, 0.4733], ["C", 0.5, 0.8333, 0.4733], ["C", 0.5, 0.3333, 0.4733], ["C", 0.6667, 0.6667, 0.4733], ["C", 0.8333, 0.0, 0.4733], ["C", 0.6667, 0.1667, 0.4733], ["C", 0.8333, 0.5, 0.4733], ["C", 0.0, 0.8333, 0.4733], ["C", 0.0, 0.3333, 0.4733], ["Si", 0.1667, 0.6667, 0.4322], ["Si", 0.3333, 0.0, 0.4322], ["Si", 0.1667, 0.1667, 0.4322], ["Si", 0.3333, 0.5, 0.4322], ["Si", 0.5, 0.8333, 0.4322], ["Si", 0.5, 0.3333, 0.4322], ["Si", 0.6667, 0.6667, 0.4322], ["Si", 0.8333, 0.0, 0.4322], ["Si", 0.6667, 0.1667, 0.4322], ["Si", 0.8333, 0.5, 0.4322], ["Si", 0.0, 0.8333, 0.4322], ["Si", 0.0, 0.3333, 0.4322], ["C", 1.0, 0.5, 0.4186], ["C", 0.1667, 0.8333, 0.4186], ["C", 0.0, 0.0, 0.4186], ["C", 0.1667, 0.3333, 0.4186], ["C", 0.3333, 0.6667, 0.4186], ["C", 0.3333, 0.1667, 0.4186], ["C", 0.5, 0.5, 0.4186], ["C", 0.6667, 0.8333, 0.4186], ["C", 0.5, 1.0, 0.4186], ["C", 0.6667, 0.3333, 0.4186], ["C", 0.8333, 0.6667, 0.4186], ["C", 0.8333, 0.1667, 0.4186], ["Si", 1.0, 0.5, 0.3773], ["Si", 0.1667, 0.8333, 0.3773], ["Si", 0.0, 0.0, 0.3773], ["Si", 0.1667, 0.3333, 0.3773], ["Si", 0.3333, 0.6667, 0.3773], ["Si", 0.3333, 0.1667, 0.3773], ["Si", 0.5, 0.5, 0.3773], ["Si", 0.6667, 0.8333, 0.3773], ["Si", 0.5, 1.0, 0.3773], ["Si", 0.6667, 0.3333, 0.3773], ["Si", 0.8333, 0.6667, 0.3773], ["Si", 0.8333, 0.1667, 0.3773], ["C", 0.1667, 0.6667, 0.3636], ["C", 0.3333, 0.0, 0.3636], ["C", 0.1667, 0.1667, 0.3636], ["C", 0.3333, 0.5, 0.3636], ["C", 0.5, 0.8333, 0.3636], ["C", 0.5, 0.3333, 0.3636], ["C", 0.6667, 0.6667, 0.3636], ["C", 0.8333, 0.0, 0.3636], ["C", 0.6667, 0.1667, 0.3636], ["C", 0.8333, 0.5, 0.3636], ["C", 0.0, 0.8333, 0.3636], ["C", 0.0, 0.3333, 0.3636], ["H", 0.1667, 0.6667, 0.3403], ["H", 0.3333, 0.0, 0.3403], ["H", 0.1667, 0.1667, 0.3403], ["H", 0.3333, 0.5, 0.3403], ["H", 0.5, 0.8333, 0.3403], ["H", 0.5, 0.3333, 0.3403], ["H", 0.6667, 0.6667, 0.3403], ["H", 0.8333, 0.0, 0.3403], ["H", 0.6667, 0.1667, 0.3403], ["H", 0.8333, 0.5, 0.3403], ["H", 0.0, 0.8333, 0.3403], ["H", 0.0, 0.3333, 0.3403], ["Si", 0.9981, 0.4988, 0.0015], ["Si", 0.1628, 0.8271, 0.001], ["Si", 0.0008, 0.0007, 0.9994], ["Si", 0.1678, 0.3349, 0.999], ["Si", 0.3314, 0.6633, 0.003], ["Si", 0.3287, 0.1624, 0.9958], ["Si", 0.4994, 0.5035, 0.9991], ["Si", 0.6712, 0.8328, 0.0024], ["Si", 0.4996, 0.0022, 0.9992], ["Si", 0.669, 0.3368, 0.9973], ["Si", 0.8319, 0.6689, 0.0006], ["Si", 0.8357, 0.1652, 0.9997], ["C", 0.1652, 0.6643, 0.0151], ["C", 0.3318, 0.9984, 0.0122], ["C", 0.1667, 0.1662, 0.0124], ["C", 0.3336, 0.4987, 0.0146], ["C", 0.5019, 0.8355, 0.0132], ["C", 0.4981, 0.332, 0.0111], ["C", 0.666, 0.6652, 0.0147], ["C", 0.836, 0.0004, 0.0141], ["C", 0.6671, 0.1677, 0.0122], ["C", 0.8322, 0.5016, 0.0134], ["C", 0.9996, 0.8343, 0.0136], ["C", 0.9997, 0.3325, 0.0137], ["Si", 0.166, 0.6659, 0.0555], ["Si", 0.3333, 0.0005, 0.0541], ["Si", 0.167, 0.1666, 0.054], ["Si", 0.3331, 0.4989, 0.055], ["Si", 0.5005, 0.8343, 0.0549], ["Si", 0.4991, 0.3326, 0.0534], ["Si", 0.6663, 0.6657, 0.0552], ["Si", 0.8346, 0.0005, 0.055], ["Si", 0.6665, 0.1671, 0.0541], ["Si", 0.8324, 0.4999, 0.0546], ["Si", 0.9998, 0.8339, 0.0548], ["Si", 0.0001, 0.333, 0.0546], ["C", 0.1667, 0.5, 0.0684], ["C", 0.3333, 0.8333, 0.0684], ["C", 0.1667, 1.0, 0.0684], ["C", 0.3333, 0.3333, 0.0684], ["C", 0.5, 0.6667, 0.0684], ["C", 0.5, 0.1667, 0.0684], ["C", 0.6667, 0.5, 0.0684], ["C", 0.8333, 0.8333, 0.0684], ["C", 0.6667, 1.0, 0.0684], ["C", 0.8333, 0.3333, 0.0684], ["C", 0.0, 0.6667, 0.0684], ["C", 0.0, 0.1667, 0.0684], ["Si", 0.1667, 0.5, 0.1096], ["Si", 0.3333, 0.8333, 0.1096], ["Si", 0.1667, 1.0, 0.1096], ["Si", 0.3333, 0.3333, 0.1096], ["Si", 0.5, 0.6667, 0.1096], ["Si", 0.5, 0.1667, 0.1096], ["Si", 0.6667, 0.5, 0.1096], ["Si", 0.8333, 0.8333, 0.1096], ["Si", 0.6667, 1.0, 0.1096], ["Si", 0.8333, 0.3333, 0.1096], ["Si", 0.0, 0.6667, 0.1096], ["Si", 0.0, 0.1667, 0.1096], ["C", 0.1667, 0.6667, 0.1234], ["C", 0.3333, 0.0, 0.1234], ["C", 0.1667, 0.1667, 0.1234], ["C", 0.3333, 0.5, 0.1234], ["C", 0.5, 0.8333, 0.1234], ["C", 0.5, 0.3333, 0.1234], ["C", 0.6667, 0.6667, 0.1234], ["C", 0.8333, 0.0, 0.1234], ["C", 0.6667, 0.1667, 0.1234], ["C", 0.8333, 0.5, 0.1234], ["C", 0.0, 0.8333, 0.1234], ["C", 0.0, 0.3333, 0.1234], ["Si", 0.1667, 0.6667, 0.1645], ["Si", 0.3333, 0.0, 0.1645], ["Si", 0.1667, 0.1667, 0.1645], ["Si", 0.3333, 0.5, 0.1645], ["Si", 0.5, 0.8333, 0.1645], ["Si", 0.5, 0.3333, 0.1645], ["Si", 0.6667, 0.6667, 0.1645], ["Si", 0.8333, 0.0, 0.1645], ["Si", 0.6667, 0.1667, 0.1645], ["Si", 0.8333, 0.5, 0.1645], ["Si", 0.0, 0.8333, 0.1645], ["Si", 0.0, 0.3333, 0.1645], ["C", 1.0, 0.5, 0.178], ["C", 0.1667, 0.8333, 0.178], ["C", 0.0, 0.0, 0.178], ["C", 0.1667, 0.3333, 0.178], ["C", 0.3333, 0.6667, 0.178], ["C", 0.3333, 0.1667, 0.178], ["C", 0.5, 0.5, 0.178], ["C", 0.6667, 0.8333, 0.178], ["C", 0.5, 1.0, 0.178], ["C", 0.6667, 0.3333, 0.178], ["C", 0.8333, 0.6667, 0.178], ["C", 0.8333, 0.1667, 0.178], ["Si", 1.0, 0.5, 0.2193], ["Si", 0.1667, 0.8333, 0.2193], ["Si", 0.0, 0.0, 0.2193], ["Si", 0.1667, 0.3333, 0.2193], ["Si", 0.3333, 0.6667, 0.2193], ["Si", 0.3333, 0.1667, 0.2193], ["Si", 0.5, 0.5, 0.2193], ["Si", 0.6667, 0.8333, 0.2193], ["Si", 0.5, 1.0, 0.2193], ["Si", 0.6667, 0.3333, 0.2193], ["Si", 0.8333, 0.6667, 0.2193], ["Si", 0.8333, 0.1667, 0.2193], ["C", 0.1667, 0.6667, 0.233], ["C", 0.3333, 0.0, 0.233], ["C", 0.1667, 0.1667, 0.233], ["C", 0.3333, 0.5, 0.233], ["C", 0.5, 0.8333, 0.233], ["C", 0.5, 0.3333, 0.233], ["C", 0.6667, 0.6667, 0.233], ["C", 0.8333, 0.0, 0.233], ["C", 0.6667, 0.1667, 0.233], ["C", 0.8333, 0.5, 0.233], ["C", 0.0, 0.8333, 0.233], ["C", 0.0, 0.3333, 0.233], ["H", 0.1667, 0.6667, 0.2563], ["H", 0.3333, 0.0, 0.2563], ["H", 0.1667, 0.1667, 0.2563], ["H", 0.3333, 0.5, 0.2563], ["H", 0.5, 0.8333, 0.2563], ["H", 0.5, 0.3333, 0.2563], ["H", 0.6667, 0.6667, 0.2563], ["H", 0.8333, 0.0, 0.2563], ["H", 0.6667, 0.1667, 0.2563], ["H", 0.8333, 0.5, 0.2563], ["H", 0.0, 0.8333, 0.2563], ["H", 0.0, 0.3333, 0.2563], ["N", 0.3254, 0.2327, 0.8956], ["Y", 0.8473, 0.3786, 0.6619], ["N", 0.9087, 0.3789, 0.9054], ["Y", 0.3793, 0.1088, 0.8602], ["O", 0.0755, 0.7111, 0.6879], ["N", 0.2638, 0.5128, 0.7581], ["O", 0.0949, 0.5634, 0.8593], ["Y", 0.0007, 0.8442, 0.6587], ["N", 0.4984, 0.0104, 0.6375], ["Y", 0.2556, 0.9348, 0.9325], ["N", 0.8356, 0.6646, 0.6355], ["O", 0.0734, 0.0328, 0.738], ["O", 0.0101, 0.4998, 0.6318], ["O", 0.4735, 0.5926, 0.8628], ["Y", 0.2904, 0.7757, 0.6657], ["N", 0.1863, 0.3092, 0.8411], ["N", 0.4849, 0.223, 0.7441], ["O", 0.1483, 0.8049, 0.9657], ["Y", 0.0002, 0.0652, 0.8349], ["Y", 0.3206, 0.4636, 0.6589], ["O", 0.5045, 0.5198, 0.9637], ["O", 0.9444, 0.1432, 0.8765], ["N", 0.6594, 0.9139, 0.8324], ["Ta", 0.9388, 0.6412, 0.7175], ["O", 0.3168, 0.0178, 0.6876], ["O", 0.9219, 0.8496, 0.8079], ["Ta", 0.0158, 0.3625, 0.8745], ["O", 0.1421, 0.3142, 0.6316], ["O", 0.0417, 0.5617, 0.742], ["Y", 0.8321, 0.8425, 0.9344], ["O", 0.1698, 0.8348, 0.6323], ["N", 0.4358, 0.8012, 0.7709], ["O", 0.9175, 0.7394, 0.7521], ["O", 0.5817, 0.1563, 0.8885], ["O", 0.2393, 0.8652, 0.7457], ["O", 0.8724, 0.9833, 0.6818], ["Y", 0.1095, 0.4094, 0.7166], ["Y", 0.4687, 0.98, 0.7276], ["Ta", 0.6817, 0.2951, 0.7361], ["N", 0.1743, 0.2641, 0.6898], ["O", 0.3139, 0.7603, 0.9145], ["Y", 0.5051, 0.3056, 0.7932], ["O", 0.0164, 0.7938, 0.9067], ["Ta", 0.2152, 0.6945, 0.7649], ["O", 0.4991, 0.0004, 0.9614], ["O", 0.4963, 0.3396, 0.8451], ["N", 0.211, 0.4346, 0.8948], ["Y", 0.1172, 0.9453, 0.7763], ["Y", 0.6593, 0.6975, 0.8313], ["O", 0.3249, 0.8679, 0.8546], ["Y", 0.8434, 0.8884, 0.7262], ["Y", 0.8838, 0.6149, 0.7931], ["O", 0.0038, 0.0187, 0.632], ["Y", 0.1975, 0.3355, 0.7935], ["O", 0.8437, 0.733, 0.6965], ["O", 0.4629, 0.3237, 0.6814], ["N", 0.5278, 0.5568, 0.7937], ["O", 0.5332, 0.1262, 0.8148], ["Y", 0.6721, 0.0169, 0.6692], ["O", 0.684, 0.9212, 0.9101], ["N", 0.925, 0.2617, 0.687], ["Ta", 0.0116, 0.1761, 0.6648], ["O", 0.6162, 0.7119, 0.734], ["Y", 0.5041, 0.3612, 0.9365], ["O", 0.262, 0.1738, 0.7907], ["Y", 0.1481, 0.1856, 0.9331], ["O", 0.8368, 0.1545, 0.9643], ["N", 0.173, 0.3441, 0.962], ["O", 0.3296, 0.6619, 0.9676], ["Y", 0.5062, 0.8193, 0.9424], ["O", 0.9966, 0.5027, 0.9658], ["Ta", 0.4743, 0.643, 0.7626], ["N", 0.5168, 0.5336, 0.6342], ["O", 0.6827, 0.8314, 0.9667], ["O", 0.2473, 0.5718, 0.6894], ["O", 0.8338, 0.1663, 0.6331], ["N", 0.6818, 0.3471, 0.9596], ["Y", 0.288, 0.1728, 0.7145], ["N", 0.1346, 0.7216, 0.7989], ["Y", 0.7131, 0.1935, 0.9352], ["Y", 0.0601, 0.7627, 0.857], ["O", 0.3304, 0.6575, 0.6323], ["O", 0.8377, 0.2862, 0.8452], ["O", 0.8218, 0.6022, 0.8405], ["O", 0.6509, 0.3313, 0.6348], ["O", 0.6931, 0.1256, 0.7496], ["Y", 0.6617, 0.5402, 0.6666], ["N", 0.7875, 0.4586, 0.7061], ["N", 0.3166, 0.148, 0.9577], ["O", 0.3382, 0.1672, 0.632], ["O", 0.9701, 0.1849, 0.7958], ["N", 0.7471, 0.3834, 0.7759], ["Y", 0.1648, 0.5117, 0.9388], ["O", 0.491, 0.8593, 0.6941], ["N", 0.617, 0.1698, 0.691], ["O", 0.9964, 0.9973, 0.9622], ["Ta", 0.4729, 0.1586, 0.6619], ["Y", 0.7131, 0.3934, 0.8671], ["Y", 0.3216, 0.6743, 0.8736], ["O", 0.831, 0.6821, 0.9645], ["Y", 0.7735, 0.1997, 0.7976], ["O", 0.6926, 0.4975, 0.9052], ["Y", 0.7085, 0.0516, 0.8717], ["Y", 0.8796, 0.559, 0.9339], ["O", 0.1454, 0.9892, 0.8498], ["Y", 0.4556, 0.8997, 0.8152], ["Ta", 0.3336, 0.3801, 0.8693]]}, "definitions": "The barrier for holes is the channel's valence edge less the insulator's, and that for electrons is the insulator's conduction edge less the channel's. By our own rule, the glass's valence edge passes over one filled level for every 20 anions, which in oxides usually puts it 0.2 to 0.7 eV under the highest, and with nitrogen can put it further. Its conduction edge passes over up to as many empty levels that are spread over fewer than ten atoms.", "run_times": ["r²SCAN and HSE06 on the channel's crystal (8 atoms): 8 s on 16 vCPUs (Intel Xeon).", "melt, quench and vibrations of the glass with PET-MAD, 6 runs (99 atoms): 2,468 to 2,972 s each on 4 vCPUs (AMD EPYC).", "r²SCAN relaxation of the glass in the DFT code, 6 runs (99 atoms): 147 to 1,969 s each on 16 vCPUs (AMD EPYC, Intel Xeon).", "levels of the glass in the DFT code, once with HSE06 and twice with dielectric-dependent PBE0, 6 runs (99 atoms): 269 to 788 s each on 16 vCPUs (Intel Xeon).", "melt and quench of the insulator on the channel with PET-MAD, 10 runs (275 atoms): 1,098 to 1,495 s each on 16 vCPUs (AMD EPYC).", "r²SCAN relaxation of the stack in the DFT code, 10 runs (371 atoms): 267 to 527 s each on 16 vCPUs (AMD EPYC, Intel Xeon)."]}